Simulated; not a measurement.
{"formula": "Sc4AsTe4", "space_group": "C2/m", "property": "optical response and colour of a metal", "method": {"name": "r²SCAN+rVV10", "program": "dft", "known_error": "In our tests on 21 metals, its reflectance near 633 nm missed the measured one by 4 percentage points in the median, but by 19 to 28 in copper, TiN and AuAl₂, and in an earlier test by 38 in VN."}, "notes": ["The spectrum is that of independent particles, without local fields or spin–orbit coupling. The free electrons' damping isn't calculated, but taken as 0.1 eV. The transitions between bands are smeared by 0.1 eV, and their lifetimes, which would smooth peaks and dips, are left out.", "A reflectance is a flat surface's at normal incidence, and the colour is that of its mirror reflection in daylight. They and ε are means over polarisations. The film is free-standing and has that mean ε, and the sunlight is AM1.5G. The sphere is far smaller than the wavelength, and a value for a range is a mean over photon energy. The dip is the lowest clear local minimum from 390 to 750 nm, and its place is only rough.", "The lowest plasmon is taken as the first energy at which ε₁ rises through zero with an ε₂ under 2, or under 5 if that zero is sharp. The strongest peak of energy loss can lie far higher."], "structure": {"cell": {"a": 13.505, "b": 4.038, "c": 9.969, "beta": 120.14}, "sites": [["Sc", "4i", 0.1919, 0, 0.2908], ["Sc", "4i", 0.4101, 0, 0.0918], ["As", "2a", 0, 0, 0], ["Te", "4i", 0.1945, 0, 0.7977], ["Te", "4i", 0.4009, 0, 0.5962]], "relaxed_in": "r²SCAN+rVV10", "starting_structure": "a guess, made by putting other elements into another crystal's structure, and relaxing or resizing it with learned potentials"}, "values": {"unscreened_plasma_energy_of_free_electrons_eV": 2.62, "least_unscreened_plasma_energy_over_polarisations_eV": 2.15, "polarisation_of_plasmon_and_onset": "in the direction in which the crystal conducts best", "lowest_plasmon_eV": 0.86, "interband_onset_eV": null, "width_of_clear_window_above_plasmon_eV": 0.2, "reflectance_percent": {"450 nm": 34, "550 nm": 39, "633 nm": 38, "650 nm": 37}, "permittivity_at_633_nm": {"ε1": 11, "ε2": 10}, "dip_in_reflectance": {"wavelength_nm": 430, "reflectance_percent": 34}, "interband_ε2": {"0.5 eV": 1.3, "0.75 eV": 3.9, "1 eV": 2.5, "1.25 eV": 3.3, "1.5 eV": 6.3, "2 eV": 10, "3 eV": 9.0, "5 eV": 7.3}, "colour_CIELAB": {"L*": 68, "a*": -2, "b*": 4, "C*": 5}, "sunlight_absorbed_by_an_opaque_piece_percent": 64, "daylight_through_a_10_nm_film_percent": 37, "width_of_hyperbolic_range_eV": 0.13, "absorption_of_a_small_sphere_in_water_um2_per_um3": {"400 to 700 nm": 12, "700 to 1350 nm": 3.5}, "mean_interband_ε2_from_800_to_2500_nm": 3.5}, "ground_state": {"method": "r²SCAN+rVV10", "program": "dft", "energy_above_hull_meV_per_atom": 11, "magnetic_order": "none"}, "notes_on_the_results": {"notes": ["The free electrons' plasma energy is 2.62 eV (3.1 along b, 2.5 nearly perpendicular to the bc plane and 2.1 at 7° from c). The plasmon is given for light polarised in the direction in which the crystal conducts best. With the transitions between bands, the lowest plasmon lies at 0.86 eV, where that polarisation's ε₁ rises through zero and ε₂, with the free electrons' part, is 2.4. With such a loss a zero counts only if its width is under a fifth of its energy, and this one's width is 0.15 eV, which depends on the assumed damping.", "Up to 8 eV, the mean ε₂ of the transitions between bands has local peaks of 4.8 at 0.8 eV, 11 at 2.2 eV and 11 at 4.0 eV. For light polarised in the direction in which the crystal conducts best, the ε₂ of the transitions between bands is already over 1 at 0.3 eV, the lowest energy that is looked at, so no onset is given. But it falls under 1 higher up. Counting only energies below 5 eV, it stays there longest from 0.83 eV, and that stretch ends at 1.06 eV. It stays under 1 from the plasmon up to 1.06 eV, which is a clear window of 0.20 eV.", "At 633 nm, depending on the polarisation, the reflectance runs from 36 to 40%, a contrast of 3 points by the unrounded values.", "Between 0.5 and 5 eV, a small sphere of it in water absorbs with its most prominent peak at 0.72 eV, where its cross-section for each volume is 14 μm² per μm³ and ε is −2.4 + 2.6i for the polarisation that absorbs most. By 5 eV that cross-section has risen further, to 56. The sphere's plasmon needs ε₁ near −3.5 and a small ε₂.", "From 0.61 eV to 0.74 eV the crystal is hyperbolic: ε₁ is negative for one polarisation and positive for another, and in both larger in size than ε₂. The loss matters least at 0.68 eV, where ε is −7.8 + 4.2i along b and 9.1 + 6.6i at 19° from c. Its lower end is set by the positive ε₁, and just beyond it ε is 4.3 + 4.7i at 22° from c. Its upper end is set by the positive ε₁, and just beyond it ε is 10 + 11i at 19° from c."]}, "run_times": {"this_property": ["r²SCAN+rVV10 single point with independent-particle optics (9 atoms, 288 k-points, 85 empty bands): 27 min on 16 vCPUs (AMD EPYC)."]}}